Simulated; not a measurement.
{"formula": "K4BaF6", "space_group": "R-3c", "property": "relaxed structure and formation energy", "method": {"name": "r²SCAN", "program": "dft", "known_error": "On oxides and halides in our tests, it missed measured formation enthalpies by 0.07 eV per atom and volumes by 1% on average. Its competing phases and elements may have used any of our builds. Put on one zero, their energies agreed within 0.13 meV per atom in nine of ten, but about one magnetic run in fifty ended in another state."}, "notes": ["The hull is built from a list of measured and predicted phases of these elements, in the same method. Most of those were relaxed by a learned potential and then loosely by DFT, which in a few left the potential's cell as it was.", "A label such as K1 counts that element's sites, in the structure's order.", "The formation energy is relative to bcc K, bcc Ba and F₂ molecules.", "Our list of phases has no other structure of this formula, so none was compared.", "The gap of a halide in r²SCAN is typically 25 to 35% too narrow, by our tests."], "values": {"formation_energy_eV_per_atom": -3.135, "energy_above_hull_meV_per_atom": 136, "cohesive_energy_eV_per_atom": 4.11, "band_gap_eV": 6.23, "gap_is_direct": true, "least_direct_gap_eV": 6.23, "density_g_per_cm3": 2.96, "volume_Å3_per_atom": 20.79, "magnetic_order": "none", "dimensions_of_bonding": 3, "is_polar": false, "nearest_neighbours_Å": {"Ba–F": 2.52, "K–F": 2.58}, "neighbours": {"K1": "6 F at 2.69 Å [distorted KF₆ trigonal prism]", "K2": "8 F at 2.58 to 3.38 Å", "Ba": "6 F at 2.52 Å [BaF₆ octahedron, angles 86 to 94°]", "F": "1 Ba at 2.52 Å and 5 K at 2.58 to 3.38 Å"}, "shortest_distances_of_other_pairs_Å": {"K–Ba": 3.35, "K–K": 3.76}, "lowest_mixture_of_other_formulas": [{"formula": "KF", "space_group": "Fm-3m", "share_of_atoms": 0.727, "formation_energy_eV_per_atom": -2.929, "structure_is_from": "the Materials Project"}, {"formula": "BaF2", "space_group": "Fm-3m", "share_of_atoms": 0.273, "formation_energy_eV_per_atom": -4.183, "structure_is_from": "the Materials Project"}], "energy_above_that_mixture_meV_per_atom": 136}, "structure": {"cell": {"a": 10.868, "c": 13.411}, "sites": [["K", "6a", 0, 0, 0.25], ["K", "18e", 0.3461, 0, 0.25], ["Ba", "6b", 0, 0, 0], ["F", "36f", 0.0354, 0.1982, 0.3853]], "relaxed_in": "r²SCAN", "before_relaxation": {"source": "a guess, made by putting other elements into a known structure and scaling its cell", "space_group": "R-3c", "cell": {"a": 10.951, "c": 13.463}, "sites": [["K", "6a", 0, 0, 0.25], ["K", "18e", 0.355, 0, 0.25], ["Ba", "6b", 0, 0, 0], ["F", "36f", 0.0285, 0.186, 0.3975]]}}, "notes_on_the_results": {"notes": ["DFT reaches this structure both by itself and after a learned potential has taken the relaxation's first steps. No distortion of lower symmetry was looked for, except any that an order of spins or orbitals brings, so the crystal may be unstable against one.", "No moments survive from a start with parallel spins.", "The band gap is direct, at Γ."]}, "run_times": {"relaxation_and_ground_state": ["The learned potential PET-MAD, first guess at the structure, which DFT may not use (22 atoms): 15 s on 4 vCPUs (Intel Xeon).", "r²SCAN single point, 3 runs (22 atoms): from 23 s (108 k-points) to 30 s (3×3×3 k-mesh, spin-polarised) on 4 vCPUs (Intel Xeon), summing to 77 s.", "r²SCAN relaxation, 2 runs (22 atoms, 3×3×3 k-mesh): 3 s (4 steps) and 11 s (5 steps) on 16 vCPUs.", "r²SCAN single point with band energies (22 atoms, 3×3×3 k-mesh, bands at 29 k-points): 12 s on 16 vCPUs (Intel Xeon).", "r²SCAN single point with band energies (22 atoms, 3×3×3 k-mesh, bands at 3 k-points): 19 s on 4 vCPUs (Intel Xeon).", "Together these used 14 vCPU-minutes."]}}